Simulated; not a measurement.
{"formula": "Zn4Se3S", "space_group": "R3m", "property": "band gap under pressure", "method": {"name": "r²SCAN, from cells of slightly less and more volume with the shape and atoms relaxed, at 0 K", "program": "dft", "known_error": "In our tests of r²SCAN on nine mostly stiff crystals without moments, the gap's dE/d ln V was on average 1.0 eV from the measured one and its dE/dP 7 meV per GPa, though a soft crystal's error per GPa can be many times that."}, "notes": ["The remaining notes are on the crystal's structure and ground state.", "The gap in r²SCAN is typically 20 to 30% too narrow, by our tests."], "structure": {"cell": {"a": 3.957, "c": 38.791}, "sites": [["Zn", "3a", 0, 0, 0], ["Zn", "3a", 0, 0, 0.2482], ["Zn", "3a", 0, 0, 0.4966], ["Zn", "3a", 0, 0, 0.7448], ["Se", "3a", 0, 0, 0.3114], ["Se", "3a", 0, 0, 0.5598], ["Se", "3a", 0, 0, 0.8081], ["S", "3a", 0, 0, 0.0602]], "relaxed_in": "r²SCAN", "starting_structure": "a calculated one from the Alexandria database"}, "values": {"gap_slope_with_pressure_meV_per_GPa": 58.4, "gap_slope_with_log_volume_eV": -3.98, "least_direct_gap_slope_with_log_volume_eV": -3.98, "hydrostatic_bulk_modulus_GPa": 68.1}, "ground_state": {"method": "r²SCAN", "program": "dft", "energy_above_hull_meV_per_atom": 9, "band_gap_eV": 1.91, "magnetic_order": "none"}, "notes_on_the_results": {"notes": ["With 2% less and more volume (steps of 0.02 in ln V), and the shape and atoms relaxed, the pressure changes by +1.42 and −1.30 GPa, which is a bulk modulus of 68.1 GPa. Each 1% of volume changes a by 0.34% and c by 0.32%.", "The r²SCAN gap changes by +80 meV when squeezed and by −79 meV when stretched, so dE/d ln V is −3.98 eV and dE/dP is 58.4 meV per GPa.", "The gap stays direct, so the least direct gap has nearly the same slope."]}, "run_times": {"this_property": ["r²SCAN relaxation in a fixed cell, 5 runs (8 atoms, 256 k-points): from 4 s (1 step) to 12 s (4 steps) on 16 vCPUs (AMD EPYC), summing to 45 s.", "r²SCAN single point with band energies, 3 runs (8 atoms, 64 k-points, bands at 34 k-points): 7 s each on 4 vCPUs (AMD EPYC), summing to 21 s.", "Together these used 13 vCPU-minutes."]}}